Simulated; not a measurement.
{"formula": "BiGa2Al(BO3)4", "space_group": "C2", "property": "electric field gradients and quadrupole couplings", "method": {"name": "r²SCAN", "program": "dft", "known_error": "In our tests on 74 crystals, 83 quadrupole couplings of various elements lay typically 10% from the measured ones, and within 25% four times in five, though small ones can be far off."}, "notes": ["The gradients are for atoms at rest. Vzz is the tensor's principal value of largest size. A coupling is the size of eQVzz/h, for the isotope's tabulated quadrupole moment Q (Stone, IAEA, INDC(NDS)-0833, 2021, and for Bi arXiv:2503.19488). A site's number counts its element's sites in the structure's order. The gradients are calculated with harder PAW data than usual, which can change the gradients at elements other than Bi by about a tenth.", "Spin–orbit coupling is left out, which can move the gradients at and beside Bi. In our tests it moved some heavy elements' by next to nothing, and Bi's in Bi₂Se₃ by over half.", "The remaining notes are on the crystal's structure and ground state.", "With spin–orbit coupling a gap in r²SCAN is usually too narrow, so it needn't be nearer the real one than the gap without."], "values": {"sites": {"Bi": {"Vzz_1e21_V_per_m2": -13.3, "asymmetry": 0.25, "Vzz_axis": "at 50° to its shortest bond (to O)", "isotope": "209Bi", "quadrupole_coupling_size_MHz": 135, "highest_NQR_line_MHz": 22.5}, "Ga": {"Vzz_1e21_V_per_m2": -1.4, "asymmetry": 0.66, "isotope": "69Ga", "quadrupole_coupling_size_MHz": 5.79, "highest_NQR_line_MHz": 3.1}, "Al": {"Vzz_1e21_V_per_m2": 0.39, "asymmetry": 0.09, "isotope": "27Al", "quadrupole_coupling_size_MHz": 1.38, "highest_NQR_line_MHz": 0.414}, "B1": {"Vzz_1e21_V_per_m2": 3.32, "asymmetry": 0.02, "isotope": "11B", "quadrupole_coupling_size_MHz": 3.26, "highest_NQR_line_MHz": 1.63}, "B2": {"Vzz_1e21_V_per_m2": 3.21, "asymmetry": 0.06, "isotope": "11B", "quadrupole_coupling_size_MHz": 3.15, "highest_NQR_line_MHz": 1.57}, "B3": {"Vzz_1e21_V_per_m2": 3.2, "asymmetry": 0.07, "isotope": "11B", "quadrupole_coupling_size_MHz": 3.14, "highest_NQR_line_MHz": 1.57}, "O1": {"Vzz_1e21_V_per_m2": -7.32, "asymmetry": 0.52, "isotope": "17O", "quadrupole_coupling_size_MHz": 4.53, "highest_NQR_line_MHz": 1.3}, "O2": {"Vzz_1e21_V_per_m2": -9.88, "asymmetry": 0.36, "isotope": "17O", "quadrupole_coupling_size_MHz": 6.12, "highest_NQR_line_MHz": 1.79}, "O3": {"Vzz_1e21_V_per_m2": -8.95, "asymmetry": 0.53, "isotope": "17O", "quadrupole_coupling_size_MHz": 5.54, "highest_NQR_line_MHz": 1.58}, "O4": {"Vzz_1e21_V_per_m2": -7.54, "asymmetry": 0.61, "isotope": "17O", "quadrupole_coupling_size_MHz": 4.67, "highest_NQR_line_MHz": 1.32}, "O5": {"Vzz_1e21_V_per_m2": -8.01, "asymmetry": 0.54, "isotope": "17O", "quadrupole_coupling_size_MHz": 4.96, "highest_NQR_line_MHz": 1.42}, "O6": {"Vzz_1e21_V_per_m2": -6.93, "asymmetry": 0.69, "isotope": "17O", "quadrupole_coupling_size_MHz": 4.29, "highest_NQR_line_MHz": 1.2}, "O7": {"Vzz_1e21_V_per_m2": -6.64, "asymmetry": 0.77, "isotope": "17O", "quadrupole_coupling_size_MHz": 4.11, "highest_NQR_line_MHz": 1.13}}}, "structure": {"cell": {"a": 7.351, "b": 9.45, "c": 6.007, "beta": 113.42}, "sites": [["Bi", "2a", 0, -0.0005, 0], ["Ga", "4c", 0.2248, 0.2219, 0.5557], ["Al", "2a", 0, 0.554, 0], ["B", "2b", 0, 0.4998, 0.5], ["B", "2b", 0, 0.9442, 0.5], ["B", "4c", 0.222, 0.2776, 0.0556], ["O", "2b", 0, 0.0896, 0.5], ["O", "2b", 0, 0.3535, 0.5], ["O", "4c", 0.0672, 0.5717, 0.3461], ["O", "4c", 0.0919, 0.8763, 0.3731], ["O", "4c", 0.1719, 0.2013, 0.2169], ["O", "4c", 0.1975, 0.421, 0.0286], ["O", "4c", 0.1999, 0.7031, 0.0842]], "relaxed_in": "r²SCAN", "starting_structure": "a calculated one from the Materials Project"}, "ground_state": {"method": "r²SCAN", "program": "dft", "energy_above_hull_meV_per_atom": 8, "magnetic_order": "none"}, "notes_on_the_results": {"notes": ["By Löwdin's projections, Bi's p orbital along the axis of Vzz holds 0.49 electrons, and the two across it 0.44 each on average. These counts move charge from anions to cations, so they compare only between sites with like neighbours, and to about 0.03 electron. In our tests an imbalance of under 0.2 electron followed the gradient poorly.", "The remaining notes are on the crystal's structure and ground state.", "Without spin–orbit coupling, a wide gap in r²SCAN of an oxide of Bi is typically within about 10% of the measured edge of absorption."]}, "run_times": {"this_property": ["r²SCAN single point with electric field gradients (20 atoms, 200 k-points, 800 eV cutoff): 37 s on 16 vCPUs (AMD EPYC).", "r²SCAN single point (20 atoms, 200 k-points): 18 s on 16 vCPUs (AMD EPYC).", "Together these used 15 vCPU-minutes."]}}